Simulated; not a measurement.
{"formula": "Ni2CoTe4", "space_group": "Imma", "property": "relaxed structure and formation energy", "method": {"name": "r²SCAN", "program": "dft", "known_error": "On compounds other than oxides and halides in our tests, it missed measured formation enthalpies by 0.06 eV per atom and volumes by 1.6% on average. Its competing phases and elements may have used any of our builds. Put on one zero, their energies agreed within 0.13 meV per atom in nine of ten, but about one magnetic run in fifty ended in another state."}, "notes": ["A learned potential took the relaxation's first steps, and DFT finished it. No distortion of lower symmetry was looked for, except any that an order of spins or orbitals brings, so the crystal may be unstable against one.", "The values with spin–orbit coupling rest on a further run, with no atom moved. All the others leave it out.", "The hull is built from a list of measured and predicted phases of these elements, in the same method. Most of those were relaxed by a learned potential and then loosely by DFT, which in a few left the potential's cell as it was.", "In our tests the cohesive energies of 22 transition metals missed by 0.4 eV per atom on average, and a compound carries its elements' errors in proportion.", "The states at the Fermi level are averaged over about 0.1 eV.", "A label such as Ni1 counts that element's sites, in the structure's order.", "The formation energy is relative to ferromagnetic fcc Ni, ferromagnetic fcc Co (lower in r²SCAN than its usual form) and trigonal Te."], "caution": "Some of these results are doubtful; see the notes after them.", "values": {"formation_energy_eV_per_atom": -0.209, "energy_above_hull_meV_per_atom": 0, "cohesive_energy_eV_per_atom": 3.51, "band_gap_eV": 0.0, "states_at_fermi_level_per_eV_per_atom": 0.4, "unenhanced_sommerfeld_coefficient_mJ_per_K2_per_mol_of_atoms": 0.94, "density_g_per_cm3": 7.65, "volume_Å3_per_atom": 21.28, "magnetic_order": "none", "formation_energy_with_spin_orbit_eV_per_atom": -0.203, "band_gap_with_spin_orbit_eV": 0.0, "states_at_fermi_level_with_spin_orbit_per_eV_per_atom": 0.4, "dimensions_of_bonding": 3, "is_polar": false, "nearest_neighbours_Å": {"Ni–Te": 2.45, "Co–Te": 2.54}, "neighbours": {"Ni1": "6 Te (4 at 2.57 and 2 at 2.58 Å) [NiTe₆ octahedron, angles 85 to 95°]", "Ni2": "4 Te (2 at 2.45 and 2 at 2.47 Å) [NiTe₄ tetrahedron]", "Co": "6 Te at 2.54 Å [CoTe₆ octahedron, angles 86 to 94°]", "Te1": "2 Ni at 2.47 and 2.58 Å and 2 Co at 2.54 Å", "Te2": "3 Ni (1 at 2.45 and 2 at 2.57 Å) and 1 Co at 2.54 Å"}, "shortest_distances_of_other_pairs_Å": {"Co–Co": 3.73, "Ni–Co": 3.75, "Ni–Ni": 3.77}, "lowest_mixture_of_other_formulas": [{"formula": "Ni3Co3Te8", "space_group": "R-3m", "share_of_atoms": 0.667, "formation_energy_eV_per_atom": -0.197, "structure_is_from": "Alexandria"}, {"formula": "Ni3Te4", "space_group": "Fd-3m", "share_of_atoms": 0.333, "formation_energy_eV_per_atom": -0.221, "structure_is_by_analogy": true}], "energy_above_that_mixture_meV_per_atom": -4}, "structure": {"cell": {"a": 7.462, "b": 7.541, "c": 10.59}, "sites": [["Ni", "4a", 0, 0, 0], ["Ni", "4e", 0, 0.25, 0.6259], ["Co", "4c", 0.25, 0.25, 0.25], ["Te", "8h", 0, 0.0208, 0.2435], ["Te", "8i", 0.2342, 0.25, 0.0105]], "relaxed_in": "r²SCAN", "before_relaxation": {"source": "a guess, made by putting other elements into another crystal's structure, and relaxing or resizing it with learned potentials", "space_group": "Imma", "cell": {"a": 7.46, "b": 7.524, "c": 10.59}, "sites": [["Ni", "4a", 0, 0, 0], ["Ni", "4e", 0, 0.25, 0.6268], ["Co", "4c", 0.25, 0.25, 0.25], ["Te", "8h", 0, 0.0202, 0.2428], ["Te", "8i", 0.2354, 0.25, 0.0102]]}}, "notes_on_the_results": {"notes": ["Through its 6 Te, Ni1 shares edges with 2 Ni and 4 Co, and corners with 6 Ni (Ni–Te–Ni 121 to 122°). Through its 4 Te, Ni2 shares corners with 6 Ni (Ni–Te–Ni 121 to 122°) and 6 Co. Through its 6 Te, Co shares edges with 4 Ni and 2 Co, and corners with 6 Ni.", "Learned potentials relaxed some other structures of this formula and put them higher, and DFT didn't calculate them, so one may still be lower. The nearest is in space group C2/m, and is estimated to lie about 50 meV per atom higher.", "The relaxed crystal is itself among the listed phases, one built by analogy with a form of Ni₂CoS₄.", "No lower state came from starting with parallel or opposed spins."]}, "run_times": {"relaxation_and_ground_state": ["The learned potential PET-OMat, first guess at the structure, which DFT may not use (14 atoms): 9 s on 4 vCPUs (AMD EPYC).", "r²SCAN single point, 2 runs (14 atoms): 17 s (3×3×3 k-mesh, spin-polarised) and 21 s (144 k-points, light settings) on 4 vCPUs (AMD EPYC).", "r²SCAN single point, 17 runs: from 14 s (14 atoms, 144 k-points, spin-polarised, light settings) to 78 s (28 atoms, 64 k-points, spin-polarised, light settings) on 16 vCPUs (AMD EPYC), summing to 8.6 min.", "r²SCAN relaxation, 2 runs (14 atoms): 13 s (5×5×5 k-mesh, 5 steps) and 20 s (300 k-points, 4 steps) on 16 vCPUs (AMD EPYC).", "r²SCAN single point, 2 runs (14 atoms, spin-polarised, light settings): 3.4 min (128 k-points) and 6.8 min (5×5×5 k-mesh) on 16 vCPUs (AMD EPYC).", "r²SCAN single point with band energies (14 atoms, 144 k-points, bands at 153 k-points): 27 s on 16 vCPUs (AMD EPYC).", "r²SCAN single point with density of states (14 atoms, 4×4×4 k-mesh, 8×8×8 k-mesh for the density of states): 14 s on 16 vCPUs (AMD EPYC).", "r²SCAN+SOC single point with density of states (14 atoms, 4×4×4 k-mesh, 8×8×8 k-mesh for the density of states): 45 s on 16 vCPUs (AMD EPYC).", "Together these used 5.6 vCPU-hours."]}}